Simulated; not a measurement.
{"formula": "Th3Sb2N2", "space_group": "C2/m", "property": "band gap", "method": {"name": "HSE06, without phonons or spin–orbit coupling, but for the values that name the coupling", "program": "dft", "known_error": "In our tests on 27 semiconductors to which it gave under 1 eV, HSE06 missed the measured gap by 0.2 eV on average."}, "notes": ["The change that spin–orbit coupling makes to the gap is from HSE06 made self-consistent with it.", "Coordinates of k are in the reciprocal axes of the conventional cell."], "values": {"band_gap_eV": 0.12, "gap_type": "indirect", "valence_top_at": "zone-boundary point k = (1, 0, −0.5)", "conduction_bottom_at": "zone-boundary point k = (1, 0, 0)", "least_direct_gap_eV": 0.72, "least_direct_gap_at": "zone-boundary point k = (1, 0, 0)", "band_gap_with_spin_orbit_eV": 0.08, "least_direct_gap_with_spin_orbit_eV": 0.49}, "structure": {"cell": {"a": 12.847, "b": 4.172, "c": 7.723, "beta": 122.76}, "sites": [["Th", "2a", 0, 0, 0], ["Th", "4i", 0.1944, 0, 0.7661], ["Sb", "4i", 0.4304, 0, 0.6476], ["N", "4i", 0.2042, 0, 0.0778]], "relaxed_in": "r²SCAN", "starting_structure": "a calculated one from the Alexandria database"}, "ground_state": {"method": "r²SCAN", "program": "dft", "energy_above_hull_meV_per_atom": 0, "band_gap_eV": 0.1, "band_gap_with_spin_orbit_eV": 0.07, "magnetic_order": "none"}, "notes_on_the_results": {"notes": ["The coupling changes the ground state's gap by at most a third, and on average narrows its direct gaps by under a third of the least one, so the bands are taken not to be inverted by it."]}, "run_times": {"this_property": ["HSE06 single point with band energies, 6 runs (7 atoms): from 14 s (54 k-points, bands at 5 k-points) to 25 s (108 k-points, bands at 11 k-points) on 16 vCPUs (AMD EPYC), summing to 2.1 min.", "HSE06+SOC single point with band energies, 2 runs (7 atoms, 54 k-points): 1.7 min (bands at 2 k-points) and 1.9 min (bands at 5 k-points) on 16 vCPUs (AMD EPYC).", "Together these used 92 vCPU-minutes."]}}